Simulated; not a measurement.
{"property": "adsorption energy", "adsorbate": "SiMe3(NC4H8)", "adsorbate_name": "trimethyl(pyrrolidino)silane", "adsorbate_formula": "C7H17NSi", "surface": "Ru(0001), with a full layer of H in fcc hollows", "series": ["Adsorption of trimethylsilyl compounds, Me3SiX, on Ru(0001), with a full layer of H in fcc hollows, changing the group X", "Adsorption of SiMe3(NC4H8) on Ru(0001), changing how the surface is ended"], "definition": "The energy of the slab with one adsorbate, less those of the relaxed clean slab and the free adsorbate, so that a negative one means binding. It has no zero-point, thermal or spin–orbit term.", "method": "Plane-wave PAW DFT, with a dipole correction and Gaussian smearing of 0.2 eV, extrapolated to none. r²SCAN+rVV10 relaxed the slabs at a cutoff of 570 eV with a shifted 2×2 mesh, and their energies are single points with a shifted 3×3 mesh. rev-vdW-DF2 and vdW-DF2 each relaxed the lowest structure and its references again, with no search of its own (so a looser form may be lower in it) and with the slab scaled to its own lattice, at 510 eV (570 for vdW-DF2). The free adsorbate is in a box, at Γ with 0.01 eV of smearing, relaxed from a conformer that the learned potential OrbMol chose. The DFT code's cutoffs are the middle of a smooth edge, and its single points have its search for lower electronic states. The slab's runs have no spin.", "slab": "The slab was cut from the bulk crystal, with 4 atomic layers. The lowest 2 are held at the bulk's places. Its cell has 64 Ru and 16 H, and one adsorbate on one side, which is 0.99 per nm².", "search": "The learned potential PET-MAD with D3 and another learned potential proposed poses from 240 starts and 48 further moves. DFT took a few steps in 10 trials, and went on to relax 4. The search was for the whole molecule, and didn't look for its reactions, whose products may lie much lower. Starts were put in contact, so a barrier may lie between the gas and a structure here.", "known_errors": "This sort of face wasn't checked against measurements. On others r²SCAN+rVV10 mostly bound small adsorbates too strongly, with mean errors of 23% for atoms, radicals and CO on bare metals, 31% for other molecules there and 41% on bare conducting compounds. Against the RPA on its own structures, on Cu, Ru, Mo and TiN, r²SCAN+rVV10 bound molecules more strongly by 0.42 eV on average (44%, in 38 cases), and atoms and radicals by 0.45 eV (12%, in 17). rev-vdW-DF2 did so by 21% and 13%. In 70 random cases, two searches that were at least as thorough as this one differed by over 0.05 eV in five (by up to 1.2 eV, or about 50%), and in a sixth only one of them found a minimum with the molecule whole. So a lower structure is missed in a few per cent or more. In 25 cases, 1.3 to 2 times the area moved the energy by 0.02 eV on average (1%), and 0.19 at most. On ten metallic faces two more held layers moved CO's and O's energies by 0.06 eV on average (2%), and by 0.13 at most.", "notes": ["Relaxed again without the slab, the molecule ended 0.01 eV below its first form in r²SCAN+rVV10, and the energies count from that lower one, which needn't be the lower in the other functionals."], "adsorption_energy_eV": {"r²SCAN+rVV10": -0.8, "rev-vdW-DF2": -0.71, "vdW-DF2": -0.65}, "agreement": "The 3 functionals agree on the sign. They span 0.15 eV, or 19% of r²SCAN+rVV10's value.", "log10_of_the_desorption_rate_per_s": {"about": "Only an estimate, which takes the binding energy for the barrier. Its prefactor of 1e16 per second is assumed, and could be off by two or three powers of ten. Each 0.1 eV of error in the energy is about another, and r²SCAN+rVV10 mostly binds too strongly, so the true rate is probably higher, and may lie outside the range. A reaction may come first.", "150 °C": {"r²SCAN+rVV10": 6, "range_over_the_functionals": [6, 8]}, "300 °C": {"r²SCAN+rVV10": 9, "range_over_the_functionals": [9, 10]}}, "in_r²SCAN+rVV10": {"geometry": {"about": "A bond here is a distance within 0.4 Å of the sum of two covalent radii, or 0.3 Å with H.", "binding": "No atom of it is within bonding distance of the surface, and it has no ordinary hydrogen bond.", "pair_that_comes_nearest_to_a_bond_ang": {"adsorbate H to surface Ru": 2.84}, "height_of_its_lowest_N_over_the_outermost_Ru_ang": 3.76, "its_most_changed_bonds_free_and_adsorbed_ang": {"Si–N": [[1.724, 1.746]], "C–N": [[1.464, 1.474], [1.47, 1.469]]}, "largest_move_in_the_slab_but_for_H_ang": {"Ru": 0.01}, "shortest_distance_to_its_periodic_images_ang": 4.06}, "parts_of_the_energy_eV": {"straining_the_slab": 0.0, "straining_the_adsorbate": 0.04, "between_its_periodic_images_without_the_slab": -0.02, "joining_the_two_in_those_shapes": -0.82}, "rVV10's_term_within_the_whole_eV": -0.64, "bader_charges_e": {"net_on_the_adsorbate's_atoms": 0.05}, "dipole_of_the_free_adsorbate_debye": 0.63, "work_function_clean_and_covered_eV": [5.08, 4.49], "d_band_centre_of_the_clean_site_from_the_fermi_level_eV": {"Ru": -1.82}, "structure": {"about": "In Å, from the slab's nearest atom, with z along the outward normal.", "cell_ang": [[10.788, 0.0, 0.0], [-5.394, 9.343, 0.0], [0.0, 0.0, 31.0]], "adsorbate": ["Si 0.23 -2.79 3.52", "C -1.11 -4.02 3.10", "H -1.23 -4.11 2.02", "H -0.85 -5.01 3.49", "H -2.07 -3.74 3.53", "C 1.90 -3.38 2.95", "H 1.85 -3.77 1.93", "H 2.65 -2.59 2.95", "H 2.26 -4.19 3.59", "C 0.28 -2.54 5.38", "H 0.50 -3.48 5.90", "H 1.06 -1.83 5.67", "H -0.67 -2.17 5.76", "C -1.47 0.72 2.83", "C -0.10 1.00 3.45", "C 0.74 -0.14 2.87", "N -0.17 -1.28 2.74", "C -1.56 -0.81 2.85", "H -2.30 1.19 3.36", "H -1.49 1.08 1.80", "H 0.29 1.98 3.20", "H -0.15 0.91 4.54", "H 1.14 0.16 1.88", "H 1.61 -0.38 3.49", "H -2.03 -1.15 3.78", "H -2.18 -1.19 2.02"], "nearest_atoms_of_the_slab": ["H 0.00 0.00 0.00", "H -1.33 2.36 0.00", "H 2.72 -4.68 0.00", "H -2.70 0.00 0.01", "H 0.02 -4.67 0.01", "H 1.37 -2.32 0.01", "H 2.71 0.00 0.02", "H -1.35 -2.34 0.02", "H -2.69 -4.67 0.01", "Ru -1.34 0.78 -1.02", "H 1.36 2.34 0.02", "H -4.04 -2.33 0.02", "Ru 1.36 0.78 -1.01", "Ru 1.36 -3.89 -1.02", "Ru -1.34 -3.89 -1.02", "Ru -2.69 -1.56 -1.02", "H 4.05 -2.33 0.02", "H -4.03 2.34 0.02", "H -1.34 -7.00 0.02", "Ru 0.01 -1.56 -1.01", "Ru 4.05 -3.89 -1.02", "Ru -2.69 3.12 -1.02", "Ru 2.71 -1.55 -1.02", "Ru 0.01 3.12 -1.02", "Ru -4.04 0.79 -1.02"]}}, "as_the_other_functionals_relaxed_it": {"rev-vdW-DF2": {"lattice_longer_by_percent": 0.5, "distance_from_its_H_to_Ru_ang": 2.83}, "vdW-DF2": {"lattice_longer_by_percent": 3.6, "distance_from_its_H_to_Ru_ang": 3.04}}, "orbital_levels_from_the_vacuum_eV": {"about": "An empty level within 1.2 eV of the vacuum is left out.", "r²SCAN+rVV10": {"free_adsorbate": {"highest_filled": -4.74}}}, "runs_below": "They are those on the slab with its adsorbate, and any that ran out of memory. The references' had like inputs, and are left out with their warnings. The first steps were stopped after six on purpose, which the DFT code can call a failure.", "run_times": ["run in the DFT code that needed more memory, 3 runs: 47 to 1,611 s each on 8 vCPUs (AMD EPYC, Intel Xeon).", "relaxations with a learned potential, and not DFT (106 atoms): 42 s on one shared H100.", "search for poses with the learned potential PET-MAD-S 1.6.0 and D3 (106 atoms): 1,287 s on 16 vCPUs (AMD EPYC).", "r²SCAN+rVV10 first steps from several poses in the DFT code, 3 runs (106 atoms): 544 to 1,176 s each on 8 vCPUs (AMD EPYC).", "r²SCAN+rVV10 relaxation, 4 runs (106 atoms): 76 to 515 s each on 8 vCPUs (AMD EPYC, Intel Xeon).", "r²SCAN+rVV10 single point (106 atoms): 397 s on 16 vCPUs (AMD EPYC).", "r²SCAN+rVV10 single point, 2 runs (106 atoms): 386 to 415 s each on 8 vCPUs (AMD EPYC).", "rev-vdW-DF2 relaxation (106 atoms): 1,161 s on 8 vCPUs (Intel Xeon).", "rev-vdW-DF2 single point (106 atoms): 320 s on 8 vCPUs (Intel Xeon).", "vdW-DF2 relaxation (106 atoms): 1,297 s on 8 vCPUs (Intel Xeon).", "vdW-DF2 single point (106 atoms): 394 s on 16 vCPUs (Intel Xeon)."]}